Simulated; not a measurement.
{"formula": "TlRuBrCl6", "space_group": "P1", "property": "refractive index and optical absorption", "method": {"name": "r²SCAN+rVV10 by independent particles, moved to HSE06's gap, without excitons, local fields, phonons or spin–orbit coupling", "program": "dft", "known_error": "We have no test on magnets, and in our tests on 54 other crystals with direct gaps over 1.2 eV, it missed the refractive index measured below the gap by 3% on average."}, "notes": ["Spin–orbit coupling, which is left out, may change the gap and this spectrum.", "The onsets share the error of HSE06's gap. In our one test on a magnet of a 4d or 5d metal HSE06's gap was about 2 eV wider than the measured one, and in 44 magnetic insulators of 3d metals it missed by 0.7 eV on average.", "The remaining notes are on the crystal's structure and ground state.", "Without a U, the gap in r²SCAN+rVV10 of a compound with moments on an open d shell can be several times too narrow.", "The magnetic orders were compared without spin–orbit coupling, which is strong on Ru, and can change which is lowest.", "r²SCAN+rVV10 can choose the wrong magnetic order, or give one to a crystal that really has none."], "caution": "Some of these results are doubtful; see the notes after them.", "values": {"refractive_index_at_long_wavelengths": 2.24, "electronic_permittivity": 5.04, "refractive_index_at_589_nm": 2.32, "refractive_index_at_589_nm_by_polarisation": {"nearly perpendicular to the ac plane": 2.05, "at 31° from c": 2.11, "at 8° from a": 2.74}, "birefringence_at_long_wavelengths": 0.624, "birefringence_at_589_nm": 0.689, "abbe_number": null, "onset_of_direct_absorption_at_1_per_μm_eV": 1.69, "onset_above_band_gap_eV": 0.06, "onset_of_direct_absorption_at_10_per_μm_eV": 1.71, "direct_absorption_at_589_nm_per_μm": 0.8, "efficiency_of_an_ideal_solar_cell_0.5_μm_thick_by_direct_absorption_percent": 26.7}, "structure": {"cell": {"a": 7.169, "b": 6.555, "c": 6.861, "alpha": 67.93, "beta": 66.58, "gamma": 66.43}, "sites": [["Tl", "1a", 0, 0, 0], ["Ru", "1a", 0.3949, 0.3744, 0.742], ["Br", "1a", -0.0024, 0.9921, 0.5093], ["Cl", "1a", 0.099, 0.475, 1.0279], ["Cl", "1a", 0.1834, 0.359, 0.5748], ["Cl", "1a", 0.3521, 0.7706, 0.5394], ["Cl", "1a", 0.4571, 0.9919, 0.9318], ["Cl", "1a", 0.6154, 0.4278, 0.8721], ["Cl", "1a", 0.6797, 0.2783, 0.4294]], "relaxed_in": "r²SCAN+rVV10", "starting_structure": "a calculated one from the Alexandria database"}, "ground_state": {"method": "r²SCAN+rVV10", "program": "dft", "energy_above_hull_meV_per_atom": 84, "magnetic_order": "antiferromagnetic"}, "notes_on_the_results": {"notes": ["Every transition is moved up by 1.18 eV, which makes the least direct gap 1.69 eV, as in HSE06. The band gap in HSE06 is 1.64 eV, and without phonons nothing is absorbed between the two.", "The transition across r²SCAN+rVV10's least direct gap is weak: its Kane energy 2|p|²/m is 0.03 eV, as a mean over polarisations. That is summed over the 2 transitions within about 0.03 eV of the lowest. No transition at that point up to 3.0 eV higher has a mean Kane energy of 1 eV. But absorption is strong just above that gap, so the transition across the least direct gap doesn't describe the edge.", "Some polarisation reaches 1 per μm at 1.69 eV, and at 2.43 eV all of them do, a spread of 0.74 eV. The first polarisation lies at 48° from a and the last at 40° from c, 78° apart. In between, the strongest absorption falls back to 0.83 per μm, at 2.12 eV.", "Up to 9 eV, the mean ε₂, smoothed by 0.1 eV, has peaks of 4.5 at 3.0 eV, 3.5 at 4.0 eV, 5.0 at 5.1 eV and 4.7 at 7.2 eV.", "Light of 589 nm lies above the direct gap, so the index there is the real part of a complex one, which we haven't tested and which can change fast with the wavelength. The mean index rises by 0.2238 from 656 to 486 nm, for an Abbe number of 6.0, which doesn't count, since the crystal absorbs at or near those wavelengths.", "Sunlight (AM1.5G) offers 24.4 mA/cm² above the band gap of 1.64 eV, of which a film 500 nm thick on a mirror, with no reflection at its front, absorbs 21.7 by direct transitions. With only the radiative loss of a perfect absorber with that gap, a film's efficiency would be 26.7%. That is as uncertain as the absorption near the edge.", "The shift exceeds the gap that it corrects, so the strength of the absorption near the edge is uncertain. Where that absorption is strong, the index is uncertain too, even at long wavelengths. In a magnet one shift for all transitions is crude, and those within an ion's own shell, which colour many such crystals, are missing. With Tl, spin–orbit coupling could lower the edge by anything from almost nothing to about 1.2 eV, and no value from this spectrum is corrected for that. If p, d or f levels of Tl form a band edge, spin–orbit coupling mixes them, which can brighten a weak or forbidden transition, though not one that parity forbids, and can shrink the spread between polarisations.", "The remaining notes are on the crystal's structure and ground state.", "The crystal's relaxation moved far from the starting structure.", "The crystal's strongest bonds, judged by their lengths, formed layers before its relaxation, and now form a three-dimensional network."]}, "run_times": {"this_property": ["HSE06 single point with band energies (18 atoms, 18 k-points, bands at 7 k-points, spin-polarised): 55 s on 32 vCPUs (Intel Xeon).", "r²SCAN+rVV10 single point with independent-particle optics (18 atoms, 75 k-points, 181 bands, k·p interpolation between the k-points, spin-polarised): 2.0 min on 16 vCPUs (Intel Xeon).", "r²SCAN+rVV10 single point with independent-particle optics (18 atoms, 75 k-points, 1 k-point for the optics, 39 empty bands, spin-polarised): 2.2 min on 16 vCPUs (Intel Xeon).", "Together these used 97 vCPU-minutes."]}}